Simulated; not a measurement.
{"formula": "ZrPtZn", "space_group": "Cmcm", "property": "electric field gradients and quadrupole couplings", "method": {"name": "r²SCAN", "program": "dft", "known_error": "These runs use's own PAW data, which differ from the ground state's."}, "notes": ["The gradients are for atoms at rest. Vzz is the tensor's principal value of largest size. A coupling is the size of eQVzz/h, for the isotope's tabulated quadrupole moment Q (Stone, IAEA, INDC(NDS)-0833, 2021).", "Spin–orbit coupling is left out, which can move the gradients at and beside Pt. In our tests it moved some heavy elements' by next to nothing, and Bi's in Bi₂Se₃ by over half.", "We haven't compared a gradient at Pt with measurement, so the known error doesn't cover it."], "caution": "Some of these results are doubtful; see the notes after them.", "values": {"sites": {"Zr": {"Vzz_1e21_V_per_m2": 2.73, "asymmetry": 0.23, "isotope": "91Zr", "quadrupole_coupling_size_MHz": 11.6, "highest_NQR_line_MHz": 3.45}, "Pt": {"Vzz_1e21_V_per_m2": -12.7, "asymmetry": 0.79, "Vzz_axis": "along a"}, "Zn": {"Vzz_1e21_V_per_m2": 6.85, "asymmetry": 0.3, "isotope": "67Zn", "quadrupole_coupling_size_MHz": 20.2, "highest_NQR_line_MHz": 5.96}}}, "structure": {"cell": {"a": 4.325, "b": 9.116, "c": 5.29}, "sites": [["Zr", "4c", 0, 0.2972, 0.25], ["Pt", "4c", 0, 0.6083, 0.25], ["Zn", "4a", 0, 0, 0]], "relaxed_in": "r²SCAN", "starting_structure": "a calculated one, made by putting other elements into a structure from the Materials Project or the Crystallography Open Database and relaxing it with the learned potential PET-OMat"}, "ground_state": {"method": "r²SCAN", "program": "dft", "energy_above_hull_meV_per_atom": 0, "magnetic_order": "none"}, "notes_on_the_results": {"notes": ["By Löwdin's projections in the DFT code, Pt's d orbitals hold 8.97 electrons, and dxy + dx²−y² − (dxz + dyz)/2 − dz² is −0.01, with z along the axis of Vzz. These counts move charge from anions to cations, so they compare only between sites with like neighbours, and to about 0.03 electron. A positive imbalance makes Vzz more positive, but uneven p orbitals, which aren't counted, often outweigh it.", "The gradient at Pt is what is left of large parts that cancel.", "At Zr and Zn, a coarser mesh of k-points may change the gradient by up to a quarter, or by 0.04 × 10²¹ V/m² where it is small."]}, "run_times": {"this_property": ["r²SCAN single point with electric field gradients (6 atoms, 3,840 k-points): 56 s on 4 vCPUs (Intel Xeon).", "r²SCAN single point with electric field gradients on a coarser k-mesh as a check (6 atoms, 1,764 k-points): 56 s on 4 vCPUs (Intel Xeon).", "r²SCAN single point (6 atoms, 960 k-points): 27 s on 4 vCPUs (AMD EPYC).", "Together these used 9.3 vCPU-minutes."]}}